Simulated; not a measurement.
{"film": "amorphous Sc₂O₃", "guest": "Cs", "charge": "+1", "method": "Plane-wave PAW DFT in our DFT code, at Γ, in fixed periodic cells with one added atom of the guest. Many starts were proposed by a learned potential, and r²SCAN found every structure here, with a cutoff of 330 eV, coarse grids and a held total spin. Energies are single points at those structures, with a free spin and the program's search for lower electronic states, in r²SCAN, r²SCAN+rVV10 and PBEsol at 570 eV, and in HSE06 and DD-PBE0 at 510 eV. (The cutoffs are smooth, and the program's warnings quote their upper ends, 10% higher.) Another method may prefer another site, spin or path than r²SCAN's. DD-PBE0 is PBE0 with 1/ε∞ of exact exchange, here 0.23. A full shell with a wide gap was tested for a magnetic state only in r²SCAN. There is no spin–orbit coupling, and no thermal or zero-point term. A cell's highest filled and lowest empty Kohn–Sham levels are given where they lie at the guest, shifted for its images, which can put them outside the gap.", "cells": "The film is modelled by 6 periodic cells, with no surface, which were chosen from 11 for a low energy and a wide gap. First the learned potential PET-MAD-S 1.6 quenched them from the melt at a median rate of about 300 K/ps, with springs to keep hot anions from pairing. r²SCAN, in an earlier build of our DFT code, then aged each by keeping whichever of over 100 local disturbances lowered it, and r²SCAN+rVV10 relaxed it to zero stress. This record uses 2 of them.", "check_against_measurements": "This film and charge haven't been checked. In the method's main check, which it missed, singly charged ions' barriers in SiO₂ and As₂Se₃ were about a quarter too low. Six looser comparisons were from 56% too low to 31% too high, and four disputed or doubtful measurements were missed by factors of 2 to 9.", "known_errors": "Cells' barriers scatter by a median 21% of their mean. A missed chain leaves a barrier too high, and a missed site too low. Searched twice as hard from another seed, 11 barriers under 2.8 eV moved by a mean of 7% (37% at worst). Higher ones are usually too high: 11 moved by a mean of 12% (39% at worst), mostly downwards. The RPA, at r²SCAN's structures, differed from 113 full shells' barriers by a mean of 4%, and VASP's r²SCAN from 14 barriers by 1%. In cells four times as large, 9 barriers at charge +1 moved by a mean of 1.4%, and 3 other saddles weren't found again. Real films have rarer and deeper traps, and other defects, than a few small cells do.", "film_alone": {"atoms_in_a_cell": {"O": 63, "Sc": 42}, "density_g_per_cm3": 3.88, "r²SCAN_permittivity_at_Γ_as_a_median_of_three_cells": {"static": 20.17, "optical": 4.29}, "gap_at_Γ_eV": {"r²SCAN": 4.35, "r²SCAN+rVV10": 4.34, "PBEsol": 3.83, "HSE06": 5.58, "DD-PBE0": 6.14}}, "definitions": "A cell's barrier is the highest top on the lowest chain of hops found that takes the guest from its lowest site to a site at least 10 Å away, and counts from the lowest site. The search, in r²SCAN, pulled the guest from the low sites in many directions, ran elastic bands between some of them, converged the saddles that mattered, and relaxed to both sides of each. The other methods were run only at the first site and r²SCAN's one or two highest tops, so they can miss their own highest. It's that atom's own barrier, with no field and no other defect. The charge is the whole cell's, and the barrier has no correction for its images. The film's strain energy is that of its atoms as they stand, with the guest taken away, over the untouched film. Its lasting change compares the last site with the first, each emptied and relaxed. Two of the film's atoms count as bonded up to 0.33 Å over their covalent radii's sum, unless both are Si, Ge, B or P and they share two or more N, O or C neighbours. A bond is listed as broken or made only if their distance also changes by over 0.5 Å, and a metal's contacts with metals, Si or Ge aren't listed.", "this_charge's_mean_energy_over_the_stablest_at_mid-gap_eV": {"r²SCAN": 0.0, "HSE06": 0.0}, "methods_spread_percent_of_r²SCAN's": 15, "methods_agree_on_the_cells'_order": true, "rates": {"about": "log₁₀ of the rate a second of such a move, from each method's mean barrier, with an assumed prefactor of 10¹³ a second, no field, and the film and the charge unchanged. An error of 0.2 eV is 1.5 powers of ten at 400 °C.", "100 °C": {"r²SCAN": -55.3, "r²SCAN+rVV10": -56.0, "PBEsol": -45.9, "HSE06": -51.3, "DD-PBE0": -51.8, "r²SCAN's_slowest_and_fastest_cells": [-70.5, -40.2]}, "400 °C": {"r²SCAN": -24.9, "r²SCAN+rVV10": -25.3, "PBEsol": -19.6, "HSE06": -22.6, "DD-PBE0": -22.9, "r²SCAN's_slowest_and_fastest_cells": [-33.3, -16.5]}}, "by_cell": {"cell 1": {"search": "6 paths that a learned potential proposed, 191 pulls and 7 bands met 75 sites and 25 converged saddles, in 8,530 force calls, of which the last 4,614 gained little or nothing.", "r²SCAN": {"lowest_site": {"film's_bonds_changed": {"broken": {"Sc–O": 7}, "made": {"Sc–O": 8}}, "neighbours_Å": "O 2.64, O 2.69, O 2.74, O 2.75, O 2.77, O 2.98, O 3.08, O 3.13, Sc 3.18, O 3.19, O 3.36", "guest's_Bader_charge_e": 0.77, "cell's_moment_μB": 0, "highest_filled_level": {"over_the_film's_valence_edge_eV": -0.01, "share_on_the_guest": 0.04}, "film's_strain_energy_eV": 1.67, "atoms_within_3.6_Å_of_the_guest_xyz": "O -2.52 -0.38 -0.71; O 0.00 -1.49 2.24; O 1.74 1.92 0.90; O 2.16 0.95 -1.40; O 0.51 -1.13 -2.48; O -0.70 2.48 -1.51; O 0.36 -3.05 -0.12; O 2.78 -1.42 0.17; Sc -0.96 0.33 3.01; Sc -1.67 -2.45 1.14; Sc 1.37 2.72 -0.93; O -1.83 1.93 1.75; Sc -2.25 1.10 -2.12; Sc 1.79 -2.36 -1.46; O -2.54 -0.76 2.06; Sc 3.30 0.63 0.38; Sc 1.84 -2.48 1.66; Sc -3.39 0.69 0.87"}, "highest_top": {"distance_from_the_lowest_site_Å": 3.3, "film's_bonds_changed_since_then": {"broken": {"Sc–O": 19}, "made": {"Sc–O": 19}}, "neighbours_Å": "O 2.39, O 2.56, O 2.70, O 2.74, O 2.80, Sc 2.82, Sc 2.83, O 3.12, O 3.15", "guest's_Bader_charge_e": 0.76, "cell's_moment_μB": 0, "film's_strain_energy_eV": 4.74, "atoms_within_3.6_Å_of_the_guest_xyz": "O -0.97 -2.16 0.34; O 1.83 -1.74 0.39; O 1.78 1.11 1.70; O -0.79 2.52 -0.73; O 2.11 0.81 -1.65; Sc -1.90 0.89 -1.88; Sc 0.20 2.56 1.20; O -1.30 1.63 2.33; O -0.47 -0.50 -3.08; Sc 0.46 -2.99 1.28; Sc 1.49 -0.54 -3.04; Sc 2.73 -0.76 1.94; Sc 1.06 2.74 -1.83; O -3.16 1.46 -0.46; Sc -2.54 -0.15 2.54"}, "hops": [{"top_eV": 3.09, "neighbours_at_the_top_Å": "O 2.50, O 2.62, O 2.69, Sc 2.85, O 2.87, O 2.89, O 2.95, Sc 3.11, O 3.15", "next_site_eV": 2.23, "neighbours_there_Å": "O 2.49, O 2.54, O 2.69, O 2.72, Sc 2.88, Sc 2.90, O 3.00, O 3.08, O 3.08, O 3.17, Sc 3.28, O 3.44", "guest_moves_Å": 2.3, "film's_largest_move_Å": 2.5, "lesser_sites_passed": 2}, {"top_eV": 3.94, "neighbours_at_the_top_Å": "O 2.39, O 2.56, O 2.70, O 2.74, O 2.80, Sc 2.82, Sc 2.83, O 3.12, O 3.15", "next_site_eV": 2.24, "neighbours_there_Å": "O 2.50, O 2.69, O 2.71, O 2.75, Sc 2.75, O 2.78, Sc 2.85, O 2.93, O 2.98, Sc 2.98", "guest_moves_Å": 2.1, "film's_largest_move_Å": 1.8, "lesser_sites_passed": 5}, {"top_eV": 2.57, "neighbours_at_the_top_Å": "O 2.53, O 2.67, Sc 2.72, O 2.74, O 2.77, O 2.81, Sc 2.81, O 2.85, O 2.91, Sc 2.95, O 3.15, O 3.54", "next_site_eV": 2.06, "neighbours_there_Å": "O 2.64, O 2.66, Sc 2.70, O 2.75, O 2.77, Sc 2.79, O 2.82, O 2.82, O 2.85, Sc 3.05, O 3.07", "guest_moves_Å": 0.2, "film's_largest_move_Å": 1.7}, {"top_eV": 3.9, "neighbours_at_the_top_Å": "O 2.53, O 2.54, O 2.56, O 2.56, O 2.62, Sc 2.80, Sc 2.93, O 3.12, O 3.19", "next_site_eV": 3.45, "neighbours_there_Å": "O 2.37, O 2.58, O 2.58, O 2.63, O 2.73, Sc 2.81, Sc 2.83, O 2.94, Sc 3.01, O 3.17, O 3.34", "guest_moves_Å": 2.1, "film's_largest_move_Å": 1.6}, {"top_eV": 3.75, "neighbours_at_the_top_Å": "O 2.29, Sc 2.59, O 2.69, O 2.72, O 2.72, O 2.96, O 2.98, Sc 3.23, O 3.27, O 3.31", "next_site_eV": 2.17, "neighbours_there_Å": "O 2.44, O 2.54, O 2.59, O 2.85, O 2.85, Sc 3.00, Sc 3.12, O 3.30, O 3.38, O 3.40", "guest_moves_Å": 4.8, "film's_largest_move_Å": 1.4, "lesser_sites_passed": 5}, {"top_eV": 3.4, "neighbours_at_the_top_Å": "O 2.46, O 2.52, O 2.57, O 2.88, O 2.91, Sc 3.09, O 3.17, O 3.36, O 3.39, O 3.39", "next_site_eV": 0.16, "neighbours_there_Å": "O 2.62, O 2.68, O 2.71, O 2.75, O 2.83, O 2.98, O 3.06, Sc 3.14, O 3.23, O 3.23, O 3.32", "guest_moves_Å": 3.0, "film's_largest_move_Å": 2.5, "lesser_sites_passed": 1}], "film's_bonds_changed_at_the_end": {"broken": {"Sc–O": 2}, "made": {"Sc–O": 2}}, "lasting_change_in_the_film_eV": 0.06}}, "cell 2": {"search": "9 paths that a learned potential proposed, 618 pulls and 39 bands met 332 sites and 79 converged saddles, in 45,705 force calls, of which the last 9,667 gained little or nothing.", "r²SCAN": {"lowest_site": {"film's_bonds_changed": {"broken": {"Sc–O": 51}, "made": {"Sc–O": 59}}, "neighbours_Å": "O 2.54, O 2.98, O 3.00, Sc 3.01, O 3.11, O 3.12, O 3.17, O 3.29, O 3.37, O 3.46, O 3.51, O 3.54, O 3.61", "guest's_Bader_charge_e": 0.81, "cell's_moment_μB": 0, "film's_strain_energy_eV": 1.3, "atoms_within_3.6_Å_of_the_guest_xyz": "O 2.42 0.02 -0.77; O -2.90 -0.67 -0.01; O -1.31 -0.89 2.55; Sc -2.54 0.60 1.50; O 1.13 2.80 -0.78; O -1.31 2.16 1.84; O -0.70 -3.09 -0.05; O -0.99 -1.77 -2.60; O -1.29 0.86 -3.00; Sc 3.22 -1.01 0.74; O 2.02 -2.79 -0.31; O 2.94 1.24 1.36; O 1.26 1.16 -3.04; Sc -0.35 2.52 -2.41; O 1.94 -1.97 2.17; O 0.73 0.59 3.41; Sc -2.51 -2.24 -1.26"}, "highest_top": {"distance_from_the_lowest_site_Å": 5.7, "film's_bonds_changed_since_then": {"broken": {"Sc–O": 66}, "made": {"Sc–O": 56}}, "neighbours_Å": "O 2.47, O 2.59, O 2.62, O 2.69, O 2.85, Sc 2.89, O 2.91, O 3.25, O 3.26", "guest's_Bader_charge_e": 0.76, "cell's_moment_μB": 0, "film's_strain_energy_eV": 5.09, "atoms_within_3.6_Å_of_the_guest_xyz": "O -0.95 0.93 -2.08; O 1.88 1.49 -0.97; O -1.29 -1.94 1.21; O 1.90 -0.13 1.90; O -0.88 -2.04 -1.80; Sc 0.58 -1.78 2.20; O -1.42 2.46 0.63; Sc -2.42 -1.95 -0.53; Sc 0.29 2.48 -1.94; Sc -2.35 -0.42 2.10; Sc 2.81 1.40 0.79; O -3.23 -0.29 0.16; O -0.62 -0.37 3.18; Sc -2.64 1.77 -1.17; Sc 0.89 -2.98 -1.36; O 0.75 -3.31 0.69; O 1.51 2.45 2.01"}, "hops": [{"top_eV": 4.76, "top_is": "the highest point of a pull or a band, as no saddle converged", "neighbours_at_the_top_Å": "O 2.41, O 2.70, Sc 2.76, O 2.82, O 2.88, O 2.90, Sc 3.00, O 3.27, O 3.42, O 3.69", "next_site_eV": 1.65, "neighbours_there_Å": "O 2.57, O 3.00, O 3.00, O 3.07, O 3.07, Sc 3.11, O 3.19, O 3.19, Sc 3.30, O 3.34, O 3.38, O 3.40, Sc 3.43", "guest_moves_Å": 0.3, "film's_largest_move_Å": 1.5}, {"top_eV": 5.05, "top_is": "the highest point of a pull or a band, as no saddle converged", "neighbours_at_the_top_Å": "O 2.51, O 2.65, Sc 2.65, O 2.72, O 2.73, Sc 2.95, O 3.16, O 3.20, Sc 3.21, O 3.25, O 3.41", "next_site_eV": 0.94, "neighbours_there_Å": "O 2.55, O 2.96, O 3.09, O 3.11, O 3.12, Sc 3.12, O 3.14, O 3.14, O 3.25, O 3.54, O 3.60, O 3.60", "guest_moves_Å": 0.2, "film's_largest_move_Å": 2.8, "lesser_sites_passed": 2}, {"top_eV": 5.66, "top_is": "the highest point of a pull or a band, as no saddle converged", "neighbours_at_the_top_Å": "O 2.27, O 2.45, O 2.72, O 2.77, Sc 2.77, O 2.79, O 2.93, O 3.42", "next_site_eV": 1.66, "neighbours_there_Å": "O 2.55, O 2.88, O 3.09, O 3.15, O 3.15, Sc 3.15, O 3.16, O 3.25, O 3.27, O 3.35, O 3.52, Sc 3.54", "guest_moves_Å": 0.2, "film's_largest_move_Å": 1.4, "lesser_sites_passed": 3}, {"top_eV": 5.28, "neighbours_at_the_top_Å": "O 2.69, O 3.02, O 3.07, O 3.07, O 3.08, O 3.09, Sc 3.10, O 3.11, O 3.16, Sc 3.35, O 3.50, O 3.68", "next_site_eV": 3.47, "neighbours_there_Å": "O 2.78, O 2.79, O 2.80, O 2.85, Sc 2.96, O 3.01, Sc 3.06, O 3.09, O 3.19, O 3.24, O 3.44, O 3.69", "guest_moves_Å": 1.4, "film's_largest_move_Å": 2.6, "lesser_sites_passed": 5}, {"neighbours_at_the_top_Å": "O 2.47, O 2.59, O 2.62, O 2.69, O 2.85, Sc 2.89, O 2.91, O 3.25, O 3.26", "next_site_eV": 1.57, "neighbours_there_Å": "O 2.77, O 2.83, O 2.86, O 2.94, O 2.98, O 3.03, O 3.15, O 3.19, O 3.39, O 3.49, O 3.54, O 3.54", "guest_moves_Å": 6.3, "film's_largest_move_Å": 3.3, "lesser_sites_passed": 12}, {"top_eV": 5.93, "top_is": "the highest point of a pull or a band, as no saddle converged", "neighbours_at_the_top_Å": "O 2.37, O 2.62, Sc 2.82, O 2.83, O 2.83, Sc 2.87, O 2.89, O 3.04, O 3.17, O 3.35", "next_site_eV": 2.27, "neighbours_there_Å": "O 2.59, O 2.67, O 2.70, O 2.81, O 3.08, O 3.10, O 3.15, Sc 3.17, O 3.21, O 3.27, O 3.52", "guest_moves_Å": 3.7, "film's_largest_move_Å": 2.0}], "film's_bonds_changed_at_the_end": {"broken": {"Sc–O": 67}, "made": {"Sc–O": 60}}, "lasting_change_in_the_film_eV": 0.85}}}, "doubts": ["Some of these results are doubtful; see the notes after them."], "notes_on_the_results": {"doubts": ["In cell 2 the guest leaves the film damaged, so a lower way probably exists, which may be a collective one."]}, "run_times": ["further relaxations at one charge, in r²SCAN at the searches' cutoff, in our DFT code, 2 runs (106 atoms): 54 to 67 s each on one H100.", "a stretch of the search for hops, in r²SCAN at the searches' cutoff, in our DFT code, 7 runs (106 atoms): 304 to 1,177 s each on one H100.", "searches for saddles and their ends with a learned potential, and not DFT, 4 runs (106 atoms): 671 to 865 s each on one shared H100.", "saddles from proposed paths, in r²SCAN at the searches' cutoff, in our DFT code, 2 runs (106 atoms): 86 to 192 s each on one H100.", "single points in r²SCAN, with the search for lower states, in our DFT code, 8 runs (105 to 106 atoms): 127 to 577 s each on 8 vCPUs (AMD EPYC 9755).", "single points in r²SCAN, then r²SCAN+rVV10, then PBEsol, with the search for lower states, in our DFT code, 5 runs (106 atoms): 116 to 174 s each on 8 vCPUs (AMD EPYC 9755).", "single points in HSE06, then DD-PBE0, with the search for lower states, in our DFT code, 5 runs (106 atoms): 15 to 28 s each on one H100.", "relaxations of the film with the guest taken out, in r²SCAN at the searches' cutoff, in our DFT code, 2 runs (105 atoms): 161 to 263 s each on 4 vCPUs (AMD EPYC 9755).", "bands that could complete a lower chain, in r²SCAN at the searches' cutoff, in our DFT code, 2 runs (106 atoms): 36 to 40 s each on one H100."]}